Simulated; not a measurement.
{"formula": "Cr2CoB2", "space_group": "Cmmm", "property": "magnetic ground state among collinear orders", "method": {"name": "r²SCAN", "program": "dft", "known_error": "On metals of V to Ni other than oxides and halides in our tests, it told rightly whether a magnet has a net moment or is an antiferromagnet in 82 of 96, made strong magnets' net moments 14% too large on average, and gave moments to 13 of 22 that have no magnetic order. Its competing phases and elements may have used any of our builds. Put on one zero, their energies agreed within 0.13 meV per atom in nine of ten, but about one magnetic run in fifty ended in another state."}, "notes": ["The moments are spins alone, and a site's is that within a sphere whose radius is about 0.4 of its atom's shortest bond.", "The polarisation is averaged over about 0.1 eV.", "Moments that are too large can reverse the polarisation's sign, as they do in iron.", "r²SCAN puts the magnetic metals Cr, Fe and Co too low in energy beside many of their compounds, so one that has been made can seem unstable, most of all where that element is among its competing phases.", "In our tests r²SCAN made most magnetic metals' net moments too large, a few by over half. A weak moment can be several times too large, and even a large one may not be real."], "caution": "Some of these results are doubtful; see the notes after them.", "values": {"magnetic_order": "ferromagnetic", "kind_of_order_is_decided_in_this_method": true, "net_moment_μB_per_formula_unit": 4.45, "magnetisation_T": 1.15, "site_moments_μB": {"Cr": 1.37, "Co": 1.8, "B": -0.09}, "spin_polarisation_at_fermi_level_percent": 16, "list_of_orders": [{"order": "parallel spins", "energy_meV_per_magnetic_atom": 0}, {"order": "spins opposed in none of the Co–Cr pairs at 2.55 Å, all of the Cr–Cr pairs at 2.73 Å and none at 2.97 Å", "energy_meV_per_magnetic_atom": 8.0}, {"order": "spins opposed in half of the Co–Cr pairs at 2.55 Å, half of the Cr–Cr pairs at 2.73 Å and all at 2.97 Å", "energy_meV_per_magnetic_atom": 95}]}, "structure": {"cell": {"a": 2.92, "b": 10.54, "c": 2.939}, "sites": [["Cr", "4i", 0, 0.1408, 0], ["Co", "2c", 0.5, 0, 0.5], ["B", "4j", 0, 0.2963, 0.5]], "relaxed_in": "r²SCAN", "starting_structure": "a calculated one from the Open Quantum Materials Database"}, "ground_state": {"method": "r²SCAN", "program": "dft", "energy_above_hull_meV_per_atom": 39}, "notes_on_the_results": {"notes": ["By their coarse meshes of k-points, the list's energies can be several meV off.", "This is the lowest state found from 20 collinear starts. The list's distances and energies, per Cr or Co atom, are from rougher runs with fewer k-points, on the structure relaxed from parallel spins. With the two compared states relaxed and with the full k-points, the best other state lies 5.0 meV per Cr or Co atom higher. The list leaves out further states, from +110 up."]}}